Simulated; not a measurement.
{"material": "amorphous Si₀.₇Ba₀.₃O₁.₇ on GaN", "family": "amorphous insulators on GaN and silicon carbide", "design": {"channel": "GaN", "host": "Si", "guest": "Ba", "share": 0.3, "nitrogen": 0}, "what": "one cell of amorphous Si₀.₇Ba₀.₃O₁.₇", "formula": "Ba12O68Si28", "method": "Quenched from the melt with the learned potential PET-MAD, which also gave the vibrations, and relaxed with its cell in r²SCAN (our DFT code). The gap with vibrations is from one snapshot, so its difference from the gap at rest is noisy. A gap is at Γ. It passes over one filled level for every 20 anions, and up to as many empty ones that are spread over fewer than ten atoms. The optical permittivity is from r²SCAN in VASP.", "check_against_measurements": {"summary": "Barriers for holes were compared with 18 photoemission values from three groups, mostly of simple oxides on GaN. A change of insulator within one group's values was 0.63 eV off, against 1.03 eV for predicting no change, but among the metal oxides alone it was hardly better than predicting no change. Barriers for electrons failed the same check (1.6 eV off, no better than no change), and oxynitrides, the interface's own dipole and the other properties are unchecked.", "properties": {"barrier for holes": {"bar": "missed, with an error in a change of 0.63 eV, where 0.5 was allowed and predicting no change gives 1.03", "least_change_taken_as_resolved": "0.65 eV"}}, "failed": {"barrier for electrons": "an error in a change of 1.63 eV, against a bar of 0.50 and 1.60 for predicting no change"}}, "known_limit": "Against 12 measured cases on GaN and SiC, ten of this method's conduction edges were within about 0.8 eV, as often high as low. MgO's was about 3 eV too low, and that of an oxide of Al and Ti 1.5 eV too high. So a change in the barrier for electrons between insulators was no better than predicting none.", "caveats": ["By our own rule, a cell is partly crystallised if its cations' strongest Bragg peak is over half a perfect crystal's. Glassy ones have 0.15 to 0.4 of it, and some lie between.", "The hybrid's gaps of these glasses can miss those of real films by about 2 eV either way. Silica's is 9.9 eV against a measured 8.9 (Afanas'ev and Stesmans, 2000), and MgO's barriers on GaN are 2.3 eV for holes and 0.1 for electrons, against a measured 1.2 and 2.8 (Supardan and colleagues, 2019)."], "quench_ps": 13.8, "partly_crystallised": false, "density_g_cm3": 3.144, "optical_permittivity_zz": 2.35, "gap_ev": {"r2scan": 4.153, "hse06": 5.131, "dielectric_dependent_pbe0": 7.49, "dielectric_dependent_pbe0_with_vibrations": 7.201}, "cations": {"Ba": {"anions_around": 5.5, "median_bond_angstrom": 2.725}, "Si": {"anions_around": 4.071, "median_bond_angstrom": 1.625}}, "largest_force_left_ev_angstrom": 0.043, "structure_from_learned_potential": {"lattice_angstrom": [[12.38, 0.0, 0.0], [0.0, 12.38, 0.0], [0.0, 0.0, 12.38]], "sites_fractional": [["Ba", 0.6115, 0.5695, 0.1627], ["O", 0.7536, 0.8137, 0.8213], ["O", 0.6679, 0.7096, 0.9978], ["Ba", 0.724, 0.0924, 0.4616], ["Si", 0.0987, 0.9047, 0.2785], ["O", 0.9275, 0.9314, 0.8601], ["O", 0.9797, 0.1761, 0.1751], ["Si", 0.4344, 0.3486, 0.9833], ["O", 0.4683, 0.2091, 0.2227], ["O", 0.0813, 0.8499, 0.9897], ["O", 0.4083, 0.6747, 0.1579], ["O", 0.0256, 0.0713, 0.4506], ["O", 0.1609, 0.4232, 0.7355], ["O", 0.9743, 0.6417, 0.6388], ["Si", 0.5683, 0.2899, 0.1857], ["Ba", 0.8267, 0.323, 0.2065], ["Si", 0.324, 0.9372, 0.3609], ["O", 0.7971, 0.2304, 0.8209], ["Ba", 0.3786, 0.2295, 0.592], ["Si", 0.7069, 0.1555, 0.763], ["O", 0.5523, 0.815, 0.2431], ["Ba", 0.1481, 0.7353, 0.5117], ["Si", 0.035, 0.1711, 0.0588], ["Si", 0.3957, 0.9209, 0.9741], ["O", 0.0984, 0.0583, 0.0406], ["O", 0.0497, 0.5407, 0.4793], ["O", 0.5105, 0.1676, 0.4327], ["Si", 0.3379, 0.556, 0.467], ["O", 0.0024, 0.5334, 0.8183], ["O", 0.3538, 0.5725, 0.7843], ["O", 0.4079, 0.8414, 0.8762], ["O", 0.312, 0.3728, 0.0175], ["Si", 0.9974, 0.1209, 0.3153], ["Si", 0.4336, 0.794, 0.1924], ["O", 0.7583, 0.0291, 0.7677], ["Si", 0.9809, 0.8241, 0.9124], ["O", 0.6785, 0.1827, 0.6424], ["O", 0.2675, 0.9539, 0.9809], ["O", 0.3579, 0.8964, 0.4808], ["Si", 0.4353, 0.7919, 0.5166], ["Ba", 0.294, 0.9378, 0.7128], ["O", 0.0064, 0.9932, 0.2657], ["Ba", 0.5395, 0.7115, 0.7976], ["Si", 0.6299, 0.8007, 0.3535], ["Si", 0.1181, 0.492, 0.3762], ["Si", 0.155, 0.9452, 0.0454], ["O", 0.4725, 0.0279, 0.96], ["Si", 0.2009, 0.2777, 0.3186], ["O", 0.2357, 0.5602, 0.3769], ["O", 0.1703, 0.6284, 0.7226], ["Si", 0.0322, 0.4178, 0.755], ["Si", 0.4461, 0.4737, 0.7693], ["Ba", 0.6288, 0.48, 0.4932], ["O", 0.1901, 0.9532, 0.3729], ["Si", 0.8905, 0.2737, 0.9016], ["O", 0.1154, 0.9181, 0.5801], ["O", 0.9895, 0.3189, 0.8234], ["O", 0.8362, 0.5375, 0.5031], ["O", 0.0696, 0.7849, 0.3135], ["O", 0.7066, 0.9042, 0.3477], ["O", 0.6165, 0.3751, 0.271], ["O", 0.749, 0.924, 0.9757], ["O", 0.6058, 0.1457, 0.8468], ["O", 0.2682, 0.5374, 0.5766], ["O", 0.4356, 0.2288, 0.9354], ["O", 0.0244, 0.7469, 0.8185], ["O", 0.12, 0.269, 0.036], ["O", 0.8111, 0.5396, 0.1834], ["O", 0.4342, 0.4781, 0.4459], ["O", 0.8542, 0.362, 0.987], ["Si", 0.1308, 0.0235, 0.5069], ["O", 0.2295, 0.0923, 0.5505], ["O", 0.3566, 0.4006, 0.7062], ["Si", 0.0446, 0.6386, 0.7511], ["Si", 0.7966, 0.9393, 0.8481], ["O", 0.3164, 0.2385, 0.3698], ["O", 0.549, 0.5148, 0.7045], ["O", 0.1714, 0.8993, 0.1668], ["O", 0.4335, 0.8821, 0.0938], ["O", 0.3432, 0.8353, 0.2814], ["O", 0.4775, 0.4326, 0.8912], ["O", 0.674, 0.6788, 0.349], ["O", 0.5162, 0.3641, 0.0854], ["O", 0.0547, 0.5261, 0.271], ["O", 0.1484, 0.3673, 0.4003], ["O", 0.4355, 0.7961, 0.6437], ["Ba", 0.6221, 0.0118, 0.1378], ["Si", 0.9473, 0.5313, 0.5639], ["O", 0.3824, 0.0419, 0.3144], ["O", 0.2239, 0.3394, 0.2057], ["O", 0.1414, 0.4831, 0.0629], ["O", 0.3708, 0.6861, 0.4693], ["Si", 0.2572, 0.5138, 0.7072], ["O", 0.8858, 0.7584, 0.9802], ["Si", 0.1958, 0.368, 0.079], ["Ba", 0.9418, 0.5347, 0.0352], ["Si", 0.4784, 0.126, 0.8682], ["Ba", 0.8794, 0.657, 0.3239], ["O", 0.9433, 0.1704, 0.9643], ["O", 0.5508, 0.8082, 0.461], ["O", 0.4089, 0.0997, 0.7636], ["O", 0.8802, 0.1686, 0.348], ["Ba", 0.2037, 0.646, 0.1734], ["O", 0.6602, 0.2073, 0.1447], ["O", 0.9671, 0.427, 0.641], ["Si", 0.4242, 0.1677, 0.3385], ["Si", 0.7563, 0.7874, 0.9558], ["O", 0.1214, 0.1771, 0.3118]]}, "structure_after_r2scan": {"lattice_angstrom": [[11.82, -0.249, -0.159], [-0.249, 12.335, 0.127], [-0.159, 0.127, 12.767]], "sites_fractional": [["Ba", 0.6137, 0.5666, 0.1649], ["O", 0.7319, 0.8459, 0.8178], ["O", 0.6783, 0.7158, 0.9899], ["Ba", 0.7249, 0.0858, 0.4801], ["Si", 0.0913, 0.891, 0.2609], ["O", 0.926, 0.9551, 0.8292], ["O", 0.9436, 0.1357, 0.165], ["Si", 0.4167, 0.3323, 0.9909], ["O", 0.4982, 0.19, 0.2458], ["O", 0.0988, 0.8747, 0.9415], ["O", 0.4306, 0.6865, 0.1639], ["O", 0.0241, 0.0634, 0.4336], ["O", 0.1511, 0.4378, 0.7449], ["O", 0.9756, 0.6325, 0.6245], ["Si", 0.5818, 0.2791, 0.1845], ["Ba", 0.8476, 0.3422, 0.22], ["Si", 0.3276, 0.9236, 0.3461], ["O", 0.7757, 0.2728, 0.834], ["Ba", 0.3483, 0.2391, 0.5873], ["Si", 0.6959, 0.1932, 0.7624], ["O", 0.5613, 0.8571, 0.2449], ["Ba", 0.1559, 0.7125, 0.4993], ["Si", 0.0106, 0.1626, 0.0596], ["Si", 0.4039, 0.9301, 0.9626], ["O", 0.0906, 0.0665, 0.0266], ["O", 0.0633, 0.4945, 0.5088], ["O", 0.516, 0.1796, 0.4579], ["Si", 0.3586, 0.5324, 0.4898], ["O", 0.9964, 0.5587, 0.8168], ["O", 0.3578, 0.5718, 0.8031], ["O", 0.3817, 0.8473, 0.8702], ["O", 0.2917, 0.365, 0.0228], ["Si", 0.9825, 0.1002, 0.3053], ["Si", 0.4516, 0.8132, 0.1769], ["O", 0.7389, 0.0671, 0.7861], ["Si", 0.9868, 0.8464, 0.8727], ["O", 0.7006, 0.2217, 0.6409], ["O", 0.285, 0.9786, 0.0022], ["O", 0.3422, 0.8458, 0.4492], ["Si", 0.4474, 0.7761, 0.5054], ["Ba", 0.2796, 0.9249, 0.6993], ["O", 0.9863, 0.9686, 0.265], ["Ba", 0.5271, 0.7215, 0.8008], ["Si", 0.6404, 0.8192, 0.3485], ["Si", 0.124, 0.4621, 0.4002], ["Si", 0.1555, 0.9562, 0.0303], ["O", 0.4876, 0.0308, 0.9237], ["Si", 0.1997, 0.263, 0.3138], ["O", 0.2507, 0.5292, 0.4006], ["O", 0.1777, 0.6424, 0.7203], ["Si", 0.0198, 0.4344, 0.7741], ["Si", 0.4476, 0.4686, 0.7921], ["Ba", 0.6413, 0.4155, 0.5662], ["O", 0.1891, 0.9504, 0.3486], ["Si", 0.8738, 0.2941, 0.9224], ["O", 0.1038, 0.8929, 0.546], ["O", 0.9852, 0.3459, 0.8593], ["O", 0.835, 0.5093, 0.5005], ["O", 0.078, 0.7677, 0.2992], ["O", 0.7335, 0.9164, 0.3588], ["O", 0.6326, 0.3753, 0.2567], ["O", 0.7698, 0.9382, 0.9747], ["O", 0.5687, 0.1957, 0.8057], ["O", 0.285, 0.5494, 0.5939], ["O", 0.4018, 0.2186, 0.9326], ["O", 0.022, 0.7742, 0.7757], ["O", 0.0867, 0.2742, 0.0654], ["O", 0.8243, 0.5554, 0.1833], ["O", 0.4367, 0.4332, 0.4925], ["O", 0.8451, 0.3743, 0.0117], ["Si", 0.1303, 0.0025, 0.4816], ["O", 0.2352, 0.0671, 0.5321], ["O", 0.3519, 0.4027, 0.7218], ["Si", 0.0449, 0.6538, 0.7366], ["Si", 0.7905, 0.9683, 0.8471], ["O", 0.318, 0.2185, 0.3596], ["O", 0.5596, 0.5107, 0.7353], ["O", 0.1408, 0.8935, 0.1425], ["O", 0.4645, 0.8801, 0.0672], ["O", 0.3405, 0.8527, 0.2427], ["O", 0.4712, 0.4229, 0.9103], ["O", 0.6755, 0.6986, 0.328], ["O", 0.5002, 0.3354, 0.0926], ["O", 0.0536, 0.5072, 0.3041], ["O", 0.1508, 0.3341, 0.4092], ["O", 0.4351, 0.7914, 0.6272], ["Ba", 0.7342, 0.0254, 0.1712], ["Si", 0.9457, 0.5103, 0.5711], ["O", 0.4068, 0.029, 0.3458], ["O", 0.2227, 0.3458, 0.2154], ["O", 0.1302, 0.4877, 0.0802], ["O", 0.419, 0.6521, 0.4655], ["Si", 0.2604, 0.5214, 0.7179], ["O", 0.8959, 0.7733, 0.9433], ["Si", 0.1802, 0.3701, 0.0928], ["Ba", 0.9322, 0.5609, 0.0264], ["Si", 0.4538, 0.1361, 0.8507], ["Ba", 0.879, 0.6504, 0.338], ["O", 0.9151, 0.1757, 0.9658], ["O", 0.5627, 0.8236, 0.4553], ["O", 0.3698, 0.1049, 0.7552], ["O", 0.8621, 0.1476, 0.3374], ["Ba", 0.2225, 0.6273, 0.2016], ["O", 0.6816, 0.2124, 0.1385], ["O", 0.9409, 0.4224, 0.6681], ["Si", 0.4401, 0.1595, 0.3551], ["Si", 0.7597, 0.8045, 0.9434], ["O", 0.1061, 0.1704, 0.2845]]}, "run_times": ["r²SCAN and HSE06 on the channel's crystal in our DFT code (4 atoms): 11 s on 16 vCPUs (Intel Xeon).", "melt, quench and vibrations of the glass with PET-MAD, 6 runs (108 atoms): 2,152 to 2,339 s each on 4 vCPUs (AMD EPYC).", "r²SCAN relaxation of the glass in our DFT code, 6 runs (108 atoms): 234 to 599 s each on 16 vCPUs (AMD EPYC).", "levels of the glass in our DFT code, once with HSE06 and twice with dielectric-dependent PBE0, 6 runs (108 atoms): 282 to 669 s each on 16 vCPUs (AMD EPYC, Intel Xeon).", "melt and quench of the insulator on the channel with PET-MAD, 10 runs (293 atoms): 601 to 5,399 s each on 16 vCPUs (AMD EPYC, Intel Xeon).", "r²SCAN relaxation of the stack in our DFT code, 10 runs (383 atoms): 411 to 1,844 s each on 16 vCPUs (AMD EPYC, Intel Xeon)."]}